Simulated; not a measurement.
{"material": "amorphous Si₄₆B₃₇Ca₁₇ oxide", "family": "silicate glasses and oxynitrides", "design": {"base": "Si", "second": "Ca", "second_percent": 17, "third": "B", "third_percent": 37, "fourth": null, "fourth_percent": 0, "nitrogen": 0}, "nominal_atomic_percent": {"B": 13.99, "Ca": 6.43, "O": 62.19, "Si": 17.39}, "method": "One cell of this glass, which learned potentials quenched from the melt and DFT then relaxed. One cell's values scatter about the glass's. Springs kept the hot anions from pairing. So fast a quench leaves more disorder than a real glass has, and the composition may really crystallise or unmix. VASP then calculated the cells in r²SCAN+rVV10 at one k-point, without spin. A cell counts as relaxed if no force is over 0.15 eV/Å. A learned potential proposes how the ions follow a strain or a field, and directions in which it slides are pinned. That can leave one cell's modulus a fifth too high. The moduli are Voigt's averages, an upper bound. Neighbours are counted within 1.32 times the cation's usual distance to its three nearest anions, and their means are over the cations. The mean bond length averages each kind of bond's median. The formation energy is from the elements' crystals and molecules, whose runs had their own cutoff and k-meshes, with no correction. The electrons' responses are plain r²SCAN's. The spectrum is of independent electrons on a finer mesh, with the empty bands raised by HSE06's shift. Tauc's line is fitted where α is 30,000 to 200,000 per cm, and no gap is given where it ends well below the cells' lowest transitions. The index is at 633 nm, from ε∞ in a finite field, with that spectrum's dispersion.", "check_against_measurements": {"summary": "Against measurements on dense films and bulk glasses of oxides and oxynitrides, this method's mean error, and its root-mean-square error in a change, were: density 1% low and 5% (45 cases); Young's modulus 18% low and 21% (29 cases); index 1% high and 3% (34 cases); dielectric constant κ 3% low and 37% (76 cases); Tauc gap 13% low and 23% (31 cases, and 1 with no value). Over amorphous materials of all sorts, they were 1% high and 2% for 50 bond lengths, and 1% high and 13% for 53 coordination numbers. No formation energy or thermal conductivity was compared.", "properties": {"density": {"bar": "met", "least_change_taken_as_resolved": "12%"}, "Young's modulus": {"bar": "missed, with an error in a change of 21% (23% among films), against a bar of 11% and 64% for predicting no change", "least_change_taken_as_resolved": "26%"}, "refractive index": {"bar": "missed, with an error in a change of 4.1% among films, against a bar of 3.5% and 19% for predicting no change", "least_change_taken_as_resolved": "7%"}, "dielectric constant κ": {"bar": "missed, with an error in a change of 37% (45% among films), against a bar of 15% and 90% for predicting no change", "least_change_taken_as_resolved": "57%"}, "Tauc gap": {"bar": "missed, with an error in a change of 23%, against a bar of 9% and 39% for predicting no change", "least_change_taken_as_resolved": "26%"}, "mean bond length": {"bar": "missed, with an error in a change of 2.7% among films, against a bar of 2% and 22% for predicting no change", "least_change_taken_as_resolved": "4%"}, "mean coordination number": {"bar": "missed, with an error in a change of 13% (15% among films), against a bar of 10% and 69% for predicting no change", "least_change_taken_as_resolved": "17%"}}}, "atoms_in_the_cell": {"B": 14, "Ca": 7, "O": 62, "Si": 17}, "density_g_per_cm3": 2.422, "mean_coordination": 4.079, "mean_bond_length_angstrom": 1.764, "formation_energy_ev_per_atom": -2.873, "failures": ["It gave no elastic constants. They came out unstable, which this method's noise can cause."], "structure_from_the_learned_potential": {"cubic_cell_side_angstrom": 11.026, "positions_angstrom": {"B": [[8.948, 10.962, 4.751], [6.992, 8.965, 0.133], [0.432, 6.194, 5.167], [3.763, 9.029, 9.677], [9.59, 4.617, 0.557], [6.261, 1.605, 6.619], [6.501, 2.836, 4.533], [7.748, 0.249, 0.567], [7.07, 5.247, 5.122], [4.159, 5.537, 6.625], [10.222, 8.905, 10.465], [8.106, 3.037, 7.073], [2.266, 6.543, 1.735], [3.009, 2.611, 9.094]], "Ca": [[5.044, 0.703, 10.791], [5.854, 10.567, 3.424], [0.908, 3.086, 0.38], [3.038, 5.925, 9.857], [7.646, 3.087, 10.255], [8.217, 7.781, 4.879], [4.928, 6.948, 3.735]], "O": [[1.837, 0.923, 3.47], [9.798, 7.725, 6.479], [1.415, 7.129, 5.177], [0.275, 1.103, 0.835], [2.433, 8.464, 9.481], [2.321, 5.196, 0.959], [3.927, 9.649, 11.015], [6.839, 6.392, 8.886], [0.116, 5.488, 6.292], [10.776, 10.494, 2.84], [0.955, 7.031, 1.952], [4.194, 10.009, 8.704], [7.394, 0.9, 10.507], [1.636, 9.616, 4.541], [1.799, 3.439, 2.721], [6.056, 1.707, 5.224], [9.989, 9.755, 0.455], [7.571, 3.945, 8.006], [9.302, 3.259, 6.445], [10.96, 9.264, 9.373], [8.193, 10.134, 4.223], [2.77, 3.406, 10.142], [7.469, 5.938, 6.302], [6.995, 10.095, 0.915], [2.149, 9.804, 1.934], [5.931, 8.253, 7.367], [7.007, 5.955, 4.013], [1.433, 9.073, 7.088], [3.077, 7.439, 1.015], [2.751, 0.639, 6.844], [7.205, 7.76, 0.778], [2.606, 3.08, 7.834], [9.593, 0.785, 5.439], [5.35, 1.428, 7.575], [7.565, 1.795, 7.034], [9.352, 7.174, 2.19], [4.587, 8.958, 2.529], [6.027, 8.644, 4.859], [3.861, 5.654, 7.835], [0.642, 6.94, 8.397], [4.362, 3.817, 2.439], [8.487, 5.456, 0.382], [6.872, 8.975, 9.796], [6.587, 2.85, 3.19], [6.936, 3.871, 5.324], [3.57, 1.343, 9.16], [4.851, 10.487, 6.352], [9.617, 7.66, 10.569], [10.956, 2.657, 4.348], [8.71, 0.615, 1.498], [4.537, 5.442, 5.432], [0.474, 1.893, 6.816], [4.623, 7.764, 9.635], [4.955, 1.133, 2.052], [9.775, 3.575, 10.801], [10.497, 4.893, 1.586], [10.708, 5.926, 4.041], [5.913, 3.006, 0.509], [3.63, 8.245, 5.799], [2.923, 5.994, 3.004], [9.329, 5.791, 8.239], [2.386, 2.763, 5.235]], "Si": [[4.102, 0.302, 7.717], [3.457, 8.984, 1.407], [7.791, 5.58, 7.853], [10.685, 6.265, 2.469], [6.053, 7.84, 8.908], [1.351, 10.43, 3.178], [5.105, 8.932, 6.141], [8.648, 7.047, 0.709], [10.341, 2.227, 5.776], [2.092, 2.09, 6.695], [2.955, 4.516, 2.322], [10.45, 6.56, 7.344], [1.499, 2.409, 3.932], [10.264, 0.064, 1.365], [1.12, 8.495, 8.567], [2.025, 8.541, 5.674], [5.458, 2.661, 1.987]]}}, "structure_relaxed_by_dft": {"cubic_cell_side_angstrom": 10.923, "positions_angstrom": {"B": [[9.309, 10.628, 3.883], [6.925, 8.855, 0.21], [0.571, 6.078, 5.256], [3.737, 9.019, 9.618], [9.456, 4.524, 0.69], [6.013, 1.591, 6.394], [6.473, 2.829, 4.361], [7.664, 0.279, 0.445], [7.042, 5.222, 5.029], [4.114, 5.479, 6.538], [10.083, 8.778, 10.477], [7.961, 2.842, 6.918], [2.267, 6.548, 1.759], [2.776, 2.563, 9.052]], "Ca": [[4.962, 0.767, 10.684], [6.049, 10.512, 3.33], [0.914, 3.161, 0.451], [2.94, 5.897, 9.721], [7.59, 3.056, 10.083], [8.232, 7.775, 4.886], [4.982, 7.009, 3.659]], "O": [[1.858, 0.95, 3.52], [9.801, 7.57, 6.51], [1.563, 7.016, 5.283], [0.417, 1.099, 0.886], [2.388, 8.504, 9.468], [2.341, 5.203, 0.977], [3.916, 9.635, 0.039], [6.743, 6.23, 8.794], [0.251, 5.351, 6.373], [10.544, 10.603, 2.943], [0.945, 6.998, 1.983], [4.207, 9.991, 8.653], [7.286, 0.859, 10.255], [1.451, 9.498, 4.547], [1.915, 3.444, 2.752], [5.925, 1.708, 4.971], [9.945, 9.649, 0.583], [7.506, 3.802, 7.858], [9.154, 2.999, 6.268], [10.76, 9.141, 9.352], [8.384, 9.743, 3.678], [2.718, 3.437, 10.064], [7.473, 5.861, 6.228], [6.966, 10.04, 0.914], [1.999, 9.744, 1.944], [5.933, 8.168, 7.316], [7.002, 5.969, 3.941], [1.354, 8.996, 7.094], [3.065, 7.457, 1.048], [2.698, 0.51, 6.776], [7.079, 7.691, 0.956], [1.958, 2.795, 7.947], [9.274, 0.709, 4.796], [5.015, 1.778, 7.292], [7.321, 1.645, 6.867], [9.272, 7.068, 2.348], [4.491, 9.04, 2.601], [6.065, 8.692, 4.833], [3.722, 5.433, 7.729], [0.684, 6.832, 8.481], [4.454, 3.891, 2.41], [8.337, 5.356, 0.564], [6.865, 8.785, 9.774], [6.69, 2.866, 3.023], [6.839, 3.849, 5.198], [3.498, 1.375, 9.083], [5.091, 10.555, 6.448], [9.462, 7.554, 10.633], [10.823, 2.68, 4.176], [8.648, 0.758, 1.325], [4.567, 5.559, 5.371], [0.291, 1.396, 6.424], [4.557, 7.703, 9.541], [4.948, 1.175, 2.018], [9.652, 3.494, 10.812], [10.419, 4.819, 1.668], [10.77, 5.809, 4.114], [5.847, 2.993, 0.396], [3.639, 8.439, 5.806], [2.957, 6.02, 3.025], [9.261, 5.63, 8.246], [2.266, 2.754, 5.339]], "Si": [[4.074, 0.418, 7.674], [3.394, 9.005, 1.45], [7.736, 5.44, 7.766], [10.63, 6.179, 2.564], [6.013, 7.713, 8.849], [1.323, 10.396, 3.234], [5.171, 8.982, 6.131], [8.512, 6.942, 0.899], [10.077, 1.962, 5.434], [1.834, 1.859, 6.652], [3.025, 4.552, 2.333], [10.417, 6.401, 7.392], [1.496, 2.456, 3.953], [10.168, 0.163, 1.281], [1.071, 8.432, 8.573], [2.017, 8.508, 5.706], [5.479, 2.69, 1.91]]}}, "run_times": ["melt and quench on the learned potential PET-MAD-S 1.6 (with VASP's single points, to correct its pressure), 6 runs (98 to 103 atoms): 6,354 to 7,824 s each on 4 vCPUs (AMD EPYC).", "r²SCAN+rVV10 relaxation in VASP, 6 runs (98 to 103 atoms): 455 to 2,416 s each on 16 vCPUs (AMD EPYC, Intel Xeon).", "r²SCAN response to a field in VASP, 4 runs (98 to 103 atoms): 869 to 2,074 s each on 16 vCPUs (AMD EPYC, Intel Xeon).", "r²SCAN response to a field in VASP (again, by damped steps, as the Born charges had missed their sum rule), 3 runs (98 to 103 atoms): 1,035 to 2,236 s each on 16 vCPUs (AMD EPYC, Intel Xeon).", "r²SCAN+rVV10 force constants in VASP, 4 runs (98 to 103 atoms): 527 to 824 s each on 16 vCPUs (AMD EPYC, Intel Xeon).", "r²SCAN+rVV10 elastic constants in VASP, 4 runs (98 to 101 atoms): 921 to 1,327 s each on 16 vCPUs (AMD EPYC).", "HSE06 levels in VASP, 4 runs (98 to 103 atoms): 157 to 191 s each on 16 vCPUs (AMD EPYC, Intel Xeon).", "r²SCAN optical spectrum in VASP, 4 runs (98 to 103 atoms): 453 to 786 s each on 16 vCPUs (AMD EPYC, Intel Xeon).", "r²SCAN+rVV10 elastic constants in VASP, with no result, 2 runs: 1,117 to 1,319 s each on 16 vCPUs (AMD EPYC, Intel Xeon)."]}